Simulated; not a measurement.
{"series": "A metal's adatom takes a ligand from the terrace and desorbs (the metal and its face: Ru on Ru(10-10); the element that it takes: Cl; its other ligands, which are O atoms: 0; the atoms of that element on the cell's terrace: 6)", "what_changes": "the atoms of that element that it already has", "about": "These values are gathered from the members' own records, and the series may have further members that aren't given here. A pair of members is compared in the methods that have both. The methods disagree on it if two put it in opposite orders, each by more than any stated margin, and it's otherwise too close to tell if one is within that margin. Signs are counted likewise. A percentage is null where the mean size is within the margin. Agreement between methods doesn't show that they're right.", "quantities": [{"quantity": "the barrier to the ligand's uptake, from the lowest earlier minimum, in eV"}, {"quantity": "the reaction energy of the ligand's uptake, to the lowest adsorbed product found, in eV", "methods_and_checks": [{"for": ["1"], "about": "Plane-wave PAW DFT on slabs in the DFT code, with no zero-point terms. A learned potential proposed the structures, r²SCAN+rVV10 converged them, and any other method is a single point on those. This sort of step hasn't been checked against measurements. In a related check of 14 measured bonds of H, O, Cl and I atoms to metals, r²SCAN+rVV10 overbound by a mean 12% (28% in the four with a halogen), where RPBE erred by 5%. The methods' agreement is therefore also counted without them."}, {"for": ["2", "3"], "about": "Plane-wave PAW DFT on slabs in the DFT code, with no zero-point terms. A learned potential proposed the structures, r²SCAN+rVV10 converged them, and any other method is a single point on those. This sort of step hasn't been checked against measurements. In a related check of 14 measured bonds of H, O, Cl and I atoms to metals, r²SCAN+rVV10 overbound by a mean 12% (28% in the four with a halogen), where RPBE erred by 5%. RPBE has no dispersion term, so can put a state that dispersion binds, as it does a large adsorbed molecule, far too high. The methods' agreement is therefore also counted without it."}], "agreement": {"margin": 0.03, "all methods but RPBE": {"on_each_pair's_order": {"agree": 3, "disagree": 0}}, "all methods": {"on_each_pair's_order": {"agree": 1, "disagree": 2}}, "rev-vdW-DF2 against r²SCAN+rVV10": {"on_each_pair's_order": {"agree": 3, "disagree": 0}, "mean_difference": 0.03, "mean_absolute_difference_as_percent_of_the_mean_size": 16.4}, "RPBE against r²SCAN+rVV10": {"on_each_pair's_order": {"agree": 1, "disagree": 2}, "mean_difference": -0.00667, "mean_absolute_difference_as_percent_of_the_mean_size": 127.3}}}, {"quantity": "the desorption energy of the lowest adsorbed product found, in eV", "methods_and_checks": [{"for": ["1"], "about": "Plane-wave PAW DFT on slabs in the DFT code, with no zero-point terms. A learned potential proposed the structures, r²SCAN+rVV10 converged them, and any other method is a single point on those. This sort of step hasn't been checked against measurements. In a related check of 14 measured bonds of H, O, Cl and I atoms to metals, r²SCAN+rVV10 overbound by a mean 12% (28% in the four with a halogen), where RPBE erred by 5%. The methods' agreement is therefore also counted without them."}, {"for": ["2", "3"], "about": "Plane-wave PAW DFT on slabs in the DFT code, with no zero-point terms. A learned potential proposed the structures, r²SCAN+rVV10 converged them, and any other method is a single point on those. This sort of step hasn't been checked against measurements. In a related check of 14 measured bonds of H, O, Cl and I atoms to metals, r²SCAN+rVV10 overbound by a mean 12% (28% in the four with a halogen), where RPBE erred by 5%. RPBE has no dispersion term, so can put a state that dispersion binds, as it does a large adsorbed molecule, far too high. The methods' agreement is therefore also counted without it."}], "agreement": {"margin": 0.03, "all methods but RPBE": {"on_each_pair's_order": {"agree": 2, "disagree": 0, "too_close_to_tell": 1}}, "all methods": {"on_each_pair's_order": {"agree": 0, "disagree": 3}}, "rev-vdW-DF2 against r²SCAN+rVV10": {"on_each_pair's_order": {"agree": 2, "disagree": 0, "too_close_to_tell": 1}, "mean_difference": -0.0133, "mean_absolute_difference_as_percent_of_the_mean_size": 2.4}, "RPBE against r²SCAN+rVV10": {"on_each_pair's_order": {"agree": 0, "disagree": 3}, "mean_difference": -2.59, "mean_absolute_difference_as_percent_of_the_mean_size": 48.2}}}, {"quantity": "the reaction energy, to the product in the gas, in eV", "methods_and_checks": [{"for": ["1"], "about": "Plane-wave PAW DFT on slabs in the DFT code, with no zero-point terms. A learned potential proposed the structures, r²SCAN+rVV10 converged them, and any other method is a single point on those. This sort of step hasn't been checked against measurements. In a related check of 14 measured bonds of H, O, Cl and I atoms to metals, r²SCAN+rVV10 overbound by a mean 12% (28% in the four with a halogen), where RPBE erred by 5%. The methods' agreement is therefore also counted without them."}, {"for": ["2", "3"], "about": "Plane-wave PAW DFT on slabs in the DFT code, with no zero-point terms. A learned potential proposed the structures, r²SCAN+rVV10 converged them, and any other method is a single point on those. This sort of step hasn't been checked against measurements. In a related check of 14 measured bonds of H, O, Cl and I atoms to metals, r²SCAN+rVV10 overbound by a mean 12% (28% in the four with a halogen), where RPBE erred by 5%. RPBE has no dispersion term, so can put a state that dispersion binds, as it does a large adsorbed molecule, far too high. The methods' agreement is therefore also counted without it."}], "agreement": {"margin": 0.03, "all methods but RPBE": {"on_each_pair's_order": {"agree": 3, "disagree": 0}}, "all methods": {"on_each_pair's_order": {"agree": 0, "disagree": 3}}, "rev-vdW-DF2 against r²SCAN+rVV10": {"on_each_pair's_order": {"agree": 3, "disagree": 0}, "mean_difference": 0.0167, "mean_absolute_difference_as_percent_of_the_mean_size": 2.9}, "RPBE against r²SCAN+rVV10": {"on_each_pair's_order": {"agree": 0, "disagree": 3}, "mean_difference": -2.6, "mean_absolute_difference_as_percent_of_the_mean_size": 48.2}}}]}